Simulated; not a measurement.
{"formula": "NaBi2Sb3O11", "space_group": "Pn-3", "property": "band gap", "method": {"name": "HSE06, without phonons or spin–orbit coupling, but for the values that name the coupling", "program": "dft", "known_error": "In our tests on crystals other than halides to which it gave 4 to 6 eV, HSE06 missed 14 measured band gaps by 0.4 eV on average, nearly always too narrow, and 28 edges of absorption by as much, either way."}, "notes": ["The change that spin–orbit coupling makes to the gap is from HSE06 made self-consistent with it."], "values": {"band_gap_eV": 4.23, "gap_type": "indirect", "valence_top_at": "R", "conduction_bottom_at": "Γ", "least_direct_gap_eV": 4.29, "least_direct_gap_at": "Γ", "band_gap_with_spin_orbit_eV": 4.14, "gap_type_with_spin_orbit": "direct, or nearly so", "least_direct_gap_with_spin_orbit_eV": 4.14}, "structure": {"origin_choice": 2, "cell": {"a": 9.526}, "sites": [["Na", "4b", 0, 0, 0], ["Bi", "8e", 0.3764, 0.3764, 0.3764], ["Sb", "12g", 0.0892, 0.75, 0.25], ["O", "8e", 0.1478, 0.1478, 0.1478], ["O", "12f", 0.6132, 0.25, 0.25], ["O", "24h", 0.04, 0.0898, 0.7505]], "relaxed_in": "r²SCAN", "starting_structure": "a measured one from the Crystallography Open Database"}, "ground_state": {"method": "r²SCAN", "program": "dft", "energy_above_hull_meV_per_atom": 0, "band_gap_eV": 3.33, "band_gap_with_spin_orbit_eV": 3.31, "magnetic_order": "none"}, "run_times": {"this_property": ["HSE06 single point (68 atoms, 2×2×2 k-mesh): 32 s on 32 vCPUs (AMD EPYC).", "HSE06 single point with band energies (68 atoms, 4 k-points, bands at 1 k-point): 26 s on 32 vCPUs (Intel Xeon).", "HSE06+SOC single point with band energies (68 atoms, 4 k-points, bands at 1 k-point): 2.2 min on 32 vCPUs (AMD EPYC).", "Together these used 1.7 vCPU-hours."]}}